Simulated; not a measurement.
{"formula": "TiPtZn", "space_group": "P6_3/mmc", "property": "altermagnetism and spin splitting", "method": {"name": "r²SCAN", "program": "dft", "known_error": "Its classing of a given order agreed with a second analysis for all 137 antiferromagnets in our tests, so it is as sure as the calculated order and structure."}, "notes": ["In the calculated order, spins are opposed in half of the Ti–Ti pairs at 2.66 Å. The real crystal's pattern can be another.", "The values leave out spin–orbit coupling."], "caution": "The crystal's structure or ground state is in some doubt; see the notes after the results.", "values": {"is_altermagnet": false, "largest_spin_moment_within_a_sphere_μB": 0.39}, "structure": {"cell": {"a": 4.394, "c": 5.316}, "sites": [["Ti", "2a", 0, 0, 0], ["Pt", "2c", "1/3", "2/3", 0.25], ["Zn", "2d", "1/3", "2/3", 0.75]], "relaxed_in": "r²SCAN", "starting_structure": "a calculated one, made by putting other elements into a structure from the Materials Project or the Crystallography Open Database and relaxing it with the learned potential PET-OMat"}, "ground_state": {"method": "r²SCAN", "program": "dft", "energy_above_hull_meV_per_atom": 36, "magnetic_order": "antiferromagnetic"}, "notes_on_the_results": {"notes": ["It isn't an altermagnet, since a translation takes one spin's atoms to the other's, which makes the two spins' bands the same at every k-point. None of the orders that were searched is one.", "The remaining notes are on the crystal's structure and ground state.", "The crystal lies 36 meV per atom above another structure of this formula, one built by analogy with a form of TiNiZn, in space group Cmcm.", "Only some starts reach its moments, and DFT often gives such a metal moments that the real one lacks, so this one's may not be real.", "In its magnetic order, a distortion shifts atoms by up to 0.02 Å, which is averaged out in the structure that is given."]}}